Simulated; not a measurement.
{"formula": "SbI2Br3Cl6", "space_group": "C2/m", "property": "electric field gradients and quadrupole couplings", "method": {"name": "r²SCAN+rVV10", "program": "our DFT code", "known_error": "In our tests on 74 crystals, 83 quadrupole couplings of various elements lay typically 10% from the measured ones, and within 25% four times in five, though small ones can be far off."}, "notes": ["The gradients are for atoms at rest. Vzz is the tensor's principal value of largest size. A coupling is the size of eQVzz/h, for the isotope's tabulated quadrupole moment Q (Stone, IAEA, INDC(NDS)-0833, 2021). A site's number counts its element's sites in the structure's order.", "Spin–orbit coupling is left out, which can move the gradients at and beside Sb and I. In our tests it moved some heavy elements' by next to nothing, and Bi's in Bi₂Se₃ by over half.", "The remaining notes are on the crystal's structure and ground state.", "The gap of a halide in r²SCAN+rVV10 is typically 25 to 35% too narrow, by our tests."], "caution": "The crystal's structure or ground state is in some doubt; see the notes after the results.", "structure": {"cell": {"a": 13.511, "b": 7.35, "c": 7.831, "beta": 93.28}, "sites": [["Sb", "2a", 0, 0, 0], ["I", "4i", 0.3309, 0, 0.2944], ["Br", "2d", 0, 0.5, 0.5], ["Br", "4f", 0.25, 0.25, 0.5], ["Cl", "4i", -0.0407, 0, 0.291], ["Cl", "8j", 0.1218, 0.2318, 0.0637]], "relaxed_in": "r²SCAN+rVV10", "starting_structure": "a calculated one from the Alexandria database"}, "values": {"sites": {"Sb": {"Vzz_1e21_V_per_m2": -3.74, "asymmetry": 0.08, "isotope": "121Sb", "quadrupole_coupling_size_MHz": 49.1, "highest_NQR_line_MHz": 14.7}, "I": {"Vzz_1e21_V_per_m2": 6.28, "asymmetry": 0.72, "isotope": "127I", "quadrupole_coupling_size_MHz": 105, "highest_NQR_line_MHz": 29.0}, "Br1": {"Vzz_1e21_V_per_m2": 102, "asymmetry": 0.01, "isotope": "79Br", "quadrupole_coupling_size_MHz": 763, "highest_NQR_line_MHz": 381}, "Br2": {"Vzz_1e21_V_per_m2": 102, "asymmetry": 0.02, "isotope": "79Br", "quadrupole_coupling_size_MHz": 763, "highest_NQR_line_MHz": 382}, "Cl1": {"Vzz_1e21_V_per_m2": 25.7, "asymmetry": 0.03, "Vzz_axis": "towards a neighbouring Sb", "isotope": "35Cl", "quadrupole_coupling_size_MHz": 50.9, "highest_NQR_line_MHz": 25.4}, "Cl2": {"Vzz_1e21_V_per_m2": 23.3, "asymmetry": 0.1, "Vzz_axis": "towards a neighbouring Sb", "isotope": "35Cl", "quadrupole_coupling_size_MHz": 46.1, "highest_NQR_line_MHz": 23.1}}}, "ground_state": {"method": "r²SCAN+rVV10", "program": "our DFT code", "energy_above_hull_meV_per_atom": 20, "magnetic_order": "none"}, "repeats": [{"of": "a calculation of field gradients", "report": ["Electric field gradients at Cl, by VASP in r²SCAN+rVV10, for the crystal at rest. Vzz is the tensor's principal value of largest size, in 10²¹ V/m², and η its asymmetry. C_Q is the size of eQVzz/h, for ³⁵Cl, which has spin 3/2 and Q = −81.7 mb. Every atom is held where it was in our DFT code's calculation of the field gradients.", "Cl1: Vzz = +25.0 towards a neighbouring Sb and η = 0.03, so ³⁵Cl has C_Q = 49.4 MHz and its NQR line at 24.7 MHz.", "Cl2: Vzz = +22.7 towards a neighbouring Sb and η = 0.10, so ³⁵Cl has C_Q = 44.7 MHz and its NQR line at 22.4 MHz.", "Of these sites Cl1 counts, since its gradient is the largest.", "Vzz at other sites: Sb −3.61, I +6.17, Br1 +99.8, Br2 +99.9.", "Spin–orbit coupling is left out, which can move the gradients at and beside Sb and I.", "In our tests in r²SCAN, gradients of over 10²¹ V/m² differed between the two codes by 2.5% in the median, and by 14% or more at one site in ten.", "The number of sites follows from the structure, which the repeat holds, so it isn't checked."]}], "notes_on_the_results": {"notes": ["By Löwdin's projections, Cl1's p orbital along the axis of Vzz holds 1.50 electrons, and the two across it 1.95 each on average; Cl2's p orbital along the axis of Vzz holds 1.54 electrons, and the two across it 1.94 each on average. These counts move charge from anions to cations, so they compare only between sites with like neighbours, and to about 0.03 electron. In our tests such counts followed large changes of a gradient, but not always those of about 10%.", "The remaining notes are on the crystal's structure and ground state.", "The crystal's relaxation moved far from the starting structure."]}, "run_times": {"this_property": ["Our DFT code, r²SCAN+rVV10 single point with electric field gradients (12 atoms, 120 k-points): 11 s on 16 vCPUs (Intel Xeon).", "Our DFT code, r²SCAN+rVV10 single point (12 atoms, 120 k-points): 17 s on 16 vCPUs (Intel Xeon).", "Together these used 7.5 vCPU-minutes."]}}